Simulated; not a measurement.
{"formula": "La2NiP", "space_group": "Cmcm", "property": "relaxed structure and formation energy", "method": {"name": "r²SCAN+rVV10", "program": "dft"}, "notes": ["A learned potential took the relaxation's first steps, and DFT finished it. No distortion of lower symmetry was looked for, except any that an order of spins or orbitals brings, so the crystal may be unstable against one.", "The hull is built from a list of measured and predicted phases of these elements, in the same method. Most of those were relaxed by a learned potential and then loosely by DFT, which in a few left the potential's cell as it was.", "In our tests the cohesive energies of 22 transition metals missed by 0.4 eV per atom on average, and a compound carries its elements' errors in proportion.", "The states at the Fermi level are averaged over about 0.1 eV.", "A label such as La1 counts that element's sites, in the structure's order.", "The formation energy is relative to double hcp La, ferromagnetic fcc Ni and black P (measured enthalpies usually start from red P or else from white P, which lies higher).", "Our list of phases has no other structure of this formula, so none was compared."], "structure": {"cell": {"a": 4.138, "b": 23.875, "c": 4.217}, "sites": [["La", "4c", 0, 0.0645, 0.25], ["La", "4c", 0, 0.3111, 0.25], ["Ni", "4c", 0, 0.4761, 0.25], ["P", "4c", 0, 0.1868, 0.25]], "relaxed_in": "r²SCAN+rVV10", "before_relaxation": {"source": "a calculated one from the Alexandria database", "space_group": "Cmcm", "cell": {"a": 4.139, "b": 23.962, "c": 4.227}, "sites": [["La", "4c", 0, 0.0653, 0.25], ["La", "4c", 0, 0.3107, 0.25], ["Ni", "4c", 0, 0.4745, 0.25], ["P", "4c", 0, 0.187, 0.25]]}}, "values": {"formation_energy_eV_per_atom": -0.99, "energy_above_hull_meV_per_atom": 45, "cohesive_energy_eV_per_atom": 5.22, "band_gap_eV": 0.0, "states_at_fermi_level_per_eV_per_atom": 0.56, "unenhanced_sommerfeld_coefficient_mJ_per_K2_per_mol_of_atoms": 1.32, "density_g_per_cm3": 5.86, "volume_Å3_per_atom": 26.04, "magnetic_order": "none", "dimensions_of_bonding": 3, "is_polar": false, "nearest_neighbours_Å": {"Ni–Ni": 2.4, "La–P": 2.92}, "neighbours": {"La1": "1 P at 2.92 Å, 6 Ni (2 at 2.96 and 4 at 3.11 Å) and 2 La at 3.73 Å", "La2": "5 P (4 at 2.95 and 1 at 2.97 Å) [LaP₅ square pyramid]", "Ni": "2 Ni at 2.40 Å (123° apart) and 6 La (2 at 2.96 and 4 at 3.11 Å)", "P": "6 La (1 at 2.92, 4 at 2.95 and 1 at 2.97 Å) [PLa₆ octahedron]"}, "lowest_mixture_of_other_formulas": [{"formula": "LaNi", "space_group": "Cmcm", "share_of_atoms": 0.5, "formation_energy_eV_per_atom": -0.251, "structure_is_from": "the Materials Project"}, {"formula": "LaP", "space_group": "Fm-3m", "share_of_atoms": 0.5, "formation_energy_eV_per_atom": -1.819, "structure_is_from": "the Materials Project"}], "energy_above_that_mixture_meV_per_atom": 45}, "notes_on_the_results": {"notes": ["Through its 1 P, La1 shares corners with 5 La (La–P–La 91 to 180°). Through its 5 P, La2 shares edges with 8 La, and corners with 9 La (La–P–La 91 to 180°). That count leaves out Ni.", "The relaxed crystal is itself among the listed phases, one from Alexandria.", "No lower state came from starting with parallel or opposed spins."], "on_the_method": {"known_error": "On compounds with a large volume per atom in our tests, it missed measured formation enthalpies by 0.06 eV per atom and volumes by 1.7% on average. Its competing phases and elements may have used any of our builds. Put on one zero, their energies agreed within 0.13 meV per atom in nine of ten, but about one magnetic run in fifty ended in another state."}}, "run_times": {"relaxation_and_ground_state": ["The learned potential PET-OMat, first guess at the structure, which DFT may not use (8 atoms): 7 s on 4 vCPUs (Intel Xeon).", "r²SCAN+rVV10 single point, 4 runs (spin-polarised): from 6 s (8 atoms, 60 k-points) to 19 s (16 atoms, 135 k-points, light settings) on 16 vCPUs (AMD EPYC), summing to 53 s.", "r²SCAN+rVV10 single point, 9 runs: from 7 s (8 atoms, 243 k-points, light settings) to 41 s (8 atoms, 480 k-points) on 4 vCPUs, summing to 3.1 min.", "r²SCAN+rVV10 relaxation (8 atoms, 243 k-points, 6 steps): 30 s on 4 vCPUs (Intel Xeon 6975P-C).", "r²SCAN+rVV10 single point with band energies (8 atoms, 240 k-points, bands at 254 k-points): 37 s on 4 vCPUs (AMD EPYC 9R45).", "Together these used 31 vCPU-minutes."]}}